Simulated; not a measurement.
{"formula": "Na3RhPu3S8", "space_group": "R-3m", "property": "orbital make-up of the electronic states", "method": {"name": "r²SCAN, with Löwdin's projections of the states", "program": "our DFT code", "known_error": "In our tests on 61 crystals, our DFT code and VASP agreed within 0.05 eV on a centre and 1 point on a share nine times in ten, but another choice of orbitals often changes a share by 10 to 60% of itself, and typically moves a centre by 0.1 eV, or by 0.3 for an early metal's d and 0.7 for a metal's p."}, "notes": ["Our DFT code projects the states on free atoms' orbitals, made orthogonal by Löwdin's method, and our own script averages over energy, so counts and shares are approximate.", "A shell's centre is the mean energy of the middle 80% of its filled states, over all its element's atoms, and its marks are the means around their 10% and 90% points. Its count includes its share of the bonds, so a formally empty shell has one too.", "Energies are from the Fermi level, and states are counted down to −12 eV, or −17 for Pu 6d and S 3p. A shell may have gaps between its marks, so its centre is a mean and needn't be a level. Weight in a distant band can pull a mark far out, and the centre too.", "In reality the 5f states of Pu are much changed by spin–orbit coupling and by correlation, which are left out, so their figures are only a rough guide.", "Densities of states are of both spins, and are converged to about 5%, except beside narrow peaks and in dips. Those at the Fermi level are averaged over about 0.1 eV, so beside a steep edge they take in its tail.", "The rest of the states lies in shells that aren't named, such as most elements' outer s, or in no orbital, as between the atoms. Most metals' empty p shells aren't projected on, so their neighbours' counts and shares take in part of that weight.", "The d shell of Pu is wide enough to take in part of the neighbours' states, so its weight in the filled states and at the Fermi level can be too high.", "The remaining notes are on the crystal's structure and ground state.", "A partly filled 5f shell has several states in r²SCAN, and a calculation can end in one that is up to 0.1 eV per atom above the lowest, with another gap and another ranking of the magnetic orders.", "r²SCAN can give a metal moments that are too large, or that the real one lacks, and can choose the wrong order."], "caution": "The crystal's structure or ground state is in some doubt; see the notes after the results.", "structure": {"cell": {"a": 7.839, "c": 20}, "sites": [["Na", "9d", 0.5, 0, 0.5], ["Rh", "3a", 0, 0, 0], ["Pu", "9e", 0.5, 0, 0], ["S", "6c", 0, 0, 0.2551], ["S", "18h", 0.1498, 0.8502, 0.0694]], "relaxed_in": "r²SCAN", "starting_structure": "a calculated one from the Alexandria database"}, "values": {"filled_shells": {"Rh 4d": {"electrons_per_atom": 7.8, "centre_eV": -2.68, "lower_mark_eV": -4.5, "upper_mark_eV": -0.9}, "Pu 6d": {"electrons_per_atom": 2.1, "centre_eV": null, "lower_mark_eV": null, "upper_mark_eV": -2.1}, "Pu 5f": {"electrons_per_atom": 5.2, "centre_eV": -1.3, "lower_mark_eV": -2.6, "upper_mark_eV": -0.4}, "S 3p": {"electrons_per_atom": 4.6, "centre_eV": -3.09, "lower_mark_eV": -4.5, "upper_mark_eV": -1.5}}, "states_at_the_fermi_level_per_eV_per_atom": 0.5, "mean_states_per_eV_per_atom_in_ranges_from_the_fermi_level": {"−1.5 to 0 eV": 0.79, "−0.3 to 0 eV": 0.37, "0 to 0.3 eV": 0.22, "0 to 1.5 eV": 0.44}, "shares_at_the_fermi_level_percent": {"Pu 5f": 95, "S 3p": 3, "Pu 6d": 1, "the rest": 1}, "states_at_the_fermi_level_per_eV_per_atom_of_its_element": {"Rh 4d": 0.022, "Pu 6d": 0.028, "Pu 5f": 2.38, "S 3p": 0.025}}, "ground_state": {"method": "r²SCAN", "program": "our DFT code", "energy_above_hull_meV_per_atom": 48, "magnetic_order": "ferromagnetic", "kind_of_order_is_decided_in_this_method": false}, "notes_on_the_results": {"notes": ["Part of Pu 6d lies far down, among the s bands, which pull its lower mark down to −12.9 eV, and can pull its centre too, which comes out at −5.33 eV, so neither is given as a value.", "Within 1.5 eV of the Fermi level the density of states, per eV and atom and averaged over about 0.1 eV, is highest (1.69) at −1.15 eV. It stays above half of that from −1.48 to −0.73 eV. Unaveraged, it is under 0.002, as in a gap or a very light band, from about −0.66 to −0.36 eV.", "The remaining notes are on the crystal's structure and ground state.", "The ground state's moments on plutonium are the spins alone, without the orbital moments that spin–orbit coupling brings. The real moments on plutonium, and their order, may be quite different, or they may vanish.", "The magnetic order is undecided, since the lowest states are too close to rank with confidence.", "The ground state's Fermi level lies about 0.3 eV above a gap of about 0.3 eV, with 2 electrons between them for every 15 atoms, and less than 0.1 eV below a gap of about 0.4 eV, with 1 hole between them for every 15 atoms. r²SCAN puts the filled 5f levels of plutonium too high and the empty ones too low, which can close a gap, and then makes its magnetic order unreliable."]}, "run_times": {"this_property": ["Our DFT code, r²SCAN single point with density of states (15 atoms, 6×6×6 k-mesh, 10×10×10 k-mesh for the density of states, spin-polarised): 1.9 min on 16 vCPUs (Intel Xeon)."]}}